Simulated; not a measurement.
{"material": "amorphous SiO₂/largely crystalline HfO₂ with an oxide layer of 50% Sn and 50% Zr", "family": "dipole layers between amorphous silica and largely crystalline hafnia", "design": {"dopant": "Zr", "codopant": "Sn", "share": 50}, "added_cations_1e14_per_cm2": {"Sn": 3.63, "Zr": 3.63}, "method": "Learned potentials made this structure. NEP89 quenched the two films, and PET-MAD relaxed them, and then, with every mass set to 25 u, melted the middle of the stack at 5000 K, held it at 3200 K for 4.5 ps, cooled it to 1400 K in 9 ps and then to 100 K, and relaxed it. r²SCAN at 500 eV (PAW, Γ point, dipole correction) then relaxed it for up to 12 steps, towards 0.12 eV/Å. Atoms tagged 0 stayed where the potentials put them, and those tagged 2 moved as one body. The undoped stacks' and crystalline oxides' values were calculated beforehand in the DFT code, with the same PAW files. A threshold shift is the vacuum step of a blank, which is the same stack with a layer of HfO₂, less this stack's.", "check_against_measurements": "This method missed its check: for six elements, differences between mean shifts were 0.32 V off, where 0.25 was allowed and predicting no change gives 0.44. That supports a large change's direction, and not its size. The other quantities are unchecked. No measured shift was compared for Sn. No measured shift was compared for Zr.", "limits": "There is no silicon channel, gate metal or fixed charge, and the layer was put at the interface by hand. The potentials have no explicit long-range electrostatics. PET-MAD's energies favour large dipoles more than r²SCAN's do, so it probably exaggerates differences between layers. The slab's free faces can set its gap. The melt's height is fixed by an assumed volume for each oxide, which the added thickness mostly repeats.", "note": "This is one small glass. Its step scatters from glass to glass by 0.6 to 1.2 V, depending on the layer, so only the mean of many is a prediction. A state's shares are as the DFT code divides it among the atoms, and another division would give other shares.", "zero_of_the_shifts": "The blank only adds HfO₂ to HfO₂, which should shift nothing, yet its vacuum step lies 0.26 ± 0.05 V from that of the stack with no layer, for an unknown cause. So the zero of these shifts is unsure by about that much, and those from the blank were mostly more negative than the measured ones. This layer's mean shift is negative from the blank and positive from the stack with no layer, so the calculation doesn't show which way it moves a threshold.", "threshold_shift_of_all_cells_V": {"mean": -0.092, "standard_error": 0.066, "cells": 121, "mean_from_the_stack_with_no_layer": 0.193}, "r2SCAN": {"vacuum_step_hafnia_less_silica_eV": -0.622, "slab_gap_eV": 2.76, "highest_filled_state_shares": {"O": 0.94, "Si": 0.0, "Hf": 0.06, "Zr": 0.0, "Sn": 0.0}, "lowest_empty_state_shares": {"O": 0.59, "Si": 0.05, "Hf": 0.0, "Zr": 0.01, "Sn": 0.35}, "threshold_shift_V": -1.058, "largest_force_left_eV_per_angstrom": 0.095, "dopants": {"Sn": {"effective_coordination_number": 5.33, "oxygen_bond_angstrom": 2.037, "share_of_its_oxygens_on_Si": 0.29, "share_of_its_oxygens_on_Hf": 0.57}, "Zr": {"effective_coordination_number": 5.42, "oxygen_bond_angstrom": 2.083, "share_of_its_oxygens_on_Si": 0.53, "share_of_its_oxygens_on_Hf": 0.37}}, "Si_O_Si_bridges": 39, "oxygens_on_one_Si": 18, "O_O_bonds": 0}, "structure_from_the_learned_potentials": {"cell_angstrom": [10.5, 10.5, 30.0], "elements": "O O Si O O Si O Si Si O O O Si O O O O O O O O O O Si O O O O O Si Si O Si Si O O O O Si O O O O Si Si O Si Si Si O O Si Si O Si O O O Si O O O Si O Si O O Si O O O Si O O Hf O O O Hf O Hf O O O O O O Hf O O Hf O O O O O Hf O Hf O Hf O Hf O Hf Hf O Hf Hf Hf O Hf O O Hf O O Hf O Hf O Hf O O O O O O O O Hf Hf O Hf O O O O Hf O Hf O O O O Zr O Zr O Sn O Sn Zr O O O O O O O O O O O Zr O Sn Sn", "tags": "101110010000011110111100011001100101111000100010100000101101001000011010121221211211122112111121122211222212222121212122112212211112111222211212111111111111111111111111", "positions_angstrom": [[0.234, 0.271, 12.258], [4.267, 9.809, 9.108], [1.7, 7.963, 14.898], [6.959, 6.928, 14.868], [9.726, 4.164, 10.744], [1.011, 0.326, 7.06], [6.202, 9.382, 7.187], [7.538, 1.848, 13.304], [4.406, 6.244, 7.529], [1.91, 1.123, 5.959], [3.037, 5.492, 7.92], [6.726, 3.792, 5.499], [10.164, 8.204, 6.948], [0.966, 6.193, 10.406], [0.755, 3.275, 14.578], [1.761, 8.099, 13.278], [7.802, 2.849, 14.547], [7.624, 4.59, 7.918], [2.6, 8.999, 10.922], [8.46, 0.54, 13.498], [5.149, 2.518, 18.779], [2.617, 1.04, 10.438], [8.337, 10.475, 8.178], [10.288, 6.881, 9.489], [7.386, 8.302, 9.226], [1.711, 3.861, 9.604], [8.558, 9.712, 11.185], [5.408, 3.419, 7.781], [9.9, 5.67, 8.483], [3.11, 8.595, 12.473], [9.333, 10.037, 12.598], [10.489, 1.35, 7.766], [3.357, 1.663, 6.486], [0.812, 4.592, 10.733], [8.288, 2.269, 6.846], [2.14, 9.388, 15.517], [1.467, 4.167, 12.163], [5.993, 1.403, 13.314], [7.981, 8.254, 10.728], [9.252, 4.658, 5.996], [2.946, 2.609, 7.766], [0.332, 9.541, 6.334], [9.471, 8.67, 13.438], [2.288, 4.052, 8.095], [7.985, 3.82, 6.527], [8.599, 2.178, 9.482], [8.34, 3.31, 10.591], [4.647, 9.438, 7.566], [2.791, 10.13, 9.664], [0.233, 6.815, 6.312], [1.908, 10.267, 8.284], [6.268, 4.406, 8.77], [8.918, 1.454, 8.084], [4.84, 5.424, 6.163], [2.281, 10.38, 16.772], [10.433, 8.205, 8.562], [4.291, 7.631, 12.929], [6.878, 4.022, 10.224], [7.622, 9.087, 7.841], [7.144, 7.584, 11.926], [4.16, 0.255, 6.713], [5.475, 5.844, 8.738], [1.986, 3.598, 13.582], [4.175, 7.852, 7.319], [10.364, 5.351, 6.951], [8.543, 8.26, 6.788], [1.026, 4.237, 7.094], [4.09, 4.184, 15.538], [2.374, 9.876, 18.314], [4.233, 2.712, 5.569], [8.044, 2.624, 11.995], [5.255, 3.833, 6.184], [7.824, 2.431, 18.735], [6.606, 0.808, 24.44], [6.554, 2.423, 20.339], [6.609, 4.308, 24.45], [1.354, 0.806, 24.441], [7.887, 0.826, 20.785], [2.65, 9.549, 24.072], [0.39, 6.726, 18.513], [3.912, 4.258, 18.856], [9.376, 2.556, 22.681], [5.32, 0.842, 20.771], [2.931, 4.202, 20.539], [5.832, 4.294, 20.82], [9.047, 7.808, 24.493], [6.654, 6.055, 22.489], [7.435, 2.554, 16.751], [2.65, 5.839, 18.601], [6.651, 9.558, 22.483], [1.516, 6.195, 20.339], [0.158, 0.866, 20.868], [2.665, 0.73, 20.473], [5.462, 7.835, 20.834], [6.655, 2.564, 22.487], [7.769, 10.112, 18.579], [0.967, 2.76, 17.119], [1.402, 6.052, 22.489], [2.653, 2.552, 24.074], [6.606, 7.809, 24.442], [6.618, 9.607, 20.341], [9.393, 2.408, 16.478], [7.902, 9.555, 24.067], [4.122, 9.551, 22.681], [10.488, 0.806, 22.967], [7.903, 2.554, 24.071], [3.739, 0.626, 16.68], [7.903, 6.055, 24.074], [2.651, 6.05, 24.076], [10.488, 7.805, 22.968], [3.796, 7.802, 24.499], [3.954, 0.799, 18.956], [3.801, 4.3, 24.501], [6.556, 0.795, 16.226], [5.237, 7.802, 22.971], [0.092, 7.719, 20.835], [4.125, 6.052, 22.688], [9.261, 0.848, 19.34], [1.354, 7.802, 24.444], [10.491, 4.305, 22.971], [4.955, 2.821, 15.575], [1.479, 9.467, 20.297], [9.047, 0.802, 24.492], [9.374, 9.556, 22.675], [2.907, 4.19, 16.714], [3.795, 0.797, 24.494], [1.405, 2.562, 22.487], [2.546, 2.538, 18.562], [0.366, 4.345, 20.829], [2.588, 7.874, 20.437], [1.507, 6.076, 16.949], [5.242, 4.304, 22.975], [2.766, 2.153, 13.439], [1.45, 2.638, 20.411], [5.407, 9.394, 15.077], [4.127, 2.555, 22.687], [1.401, 9.553, 22.485], [9.05, 4.303, 24.494], [5.236, 0.802, 22.969], [7.875, 8.018, 20.382], [6.559, 6.234, 20.348], [1.358, 4.305, 24.449], [0.201, 4.644, 16.651], [9.375, 6.055, 22.685], [9.281, 5.379, 13.692], [8.323, 7.062, 13.479], [3.462, 10.109, 13.095], [4.844, 0.816, 14.814], [5.507, 5.567, 18.632], [6.525, 9.424, 17.058], [0.449, 7.298, 15.633], [9.412, 4.045, 15.105], [6.847, 6.168, 17.131], [7.999, 6.018, 18.916], [5.302, 9.81, 18.702], [1.122, 0.94, 16.489], [3.2, 4.487, 14.186], [7.789, 4.542, 16.393], [9.227, 7.207, 10.648], [8.044, 7.942, 17.22], [5.451, 7.713, 16.92], [2.896, 6.978, 15.508], [5.096, 5.419, 15.779], [10.28, 9.567, 19.009], [4.939, 7.381, 14.9], [0.069, 2.393, 18.852], [2.074, 0.771, 12.278], [9.25, 7.784, 18.957]]}, "structure_after_r2SCAN": {"cell_angstrom": [10.5, 10.5, 30.0], "elements": "O O Si O O Si O Si Si O O O Si O O O O O O O O O O Si O O O O O Si Si O Si Si O O O O Si O O O O Si Si O Si Si Si O O Si Si O Si O O O Si O O O Si O Si O O Si O O O Si O O Hf O O O Hf O Hf O O O O O O Hf O O Hf O O O O O Hf O Hf O Hf O Hf O Hf Hf O Hf Hf Hf O Hf O O Hf O O Hf O Hf O Hf O O O O O O O O Hf Hf O Hf O O O O Hf O Hf O O O O Zr O Zr O Sn O Sn Zr O O O O O O O O O O O Zr O Sn Sn", "tags": "101110010000011110111100011001100101111000100010100000101101001000011010121221211211122112111121122211222212222121212122112212211112111222211212111111111111111111111111", "positions_angstrom": [[-0.127, 0.795, 12.296], [4.267, 9.809, 9.108], [1.171, 8.202, 14.674], [6.555, 7.373, 14.822], [9.628, 4.19, 10.707], [1.011, 0.326, 7.06], [6.202, 9.382, 7.187], [7.117, 1.981, 13.209], [4.406, 6.244, 7.529], [1.91, 1.123, 5.959], [3.037, 5.492, 7.92], [6.726, 3.792, 5.499], [10.164, 8.204, 6.948], [0.942, 6.167, 10.415], [0.335, 3.466, 14.549], [1.415, 8.221, 13.065], [7.319, 3.069, 14.388], [7.624, 4.59, 7.918], [2.41, 9.002, 10.756], [7.951, 0.607, 13.411], [4.39, 2.873, 18.618], [2.571, 1.084, 10.417], [8.337, 10.475, 8.178], [10.288, 6.881, 9.489], [7.386, 8.302, 9.226], [1.666, 3.848, 9.584], [8.542, 9.848, 11.081], [5.408, 3.419, 7.781], [9.9, 5.67, 8.483], [2.79, 8.719, 12.338], [9.079, 10.323, 12.558], [10.489, 1.35, 7.766], [3.357, 1.663, 6.486], [0.719, 4.567, 10.681], [8.288, 2.269, 6.846], [1.444, 9.672, 15.289], [1.286, 4.008, 12.097], [5.54, 1.641, 13.183], [8.016, 8.338, 10.731], [9.252, 4.658, 5.996], [2.946, 2.609, 7.766], [0.332, 9.541, 6.334], [9.385, 9.021, 13.438], [2.288, 4.052, 8.095], [7.985, 3.82, 6.527], [8.599, 2.178, 9.482], [8.272, 3.305, 10.578], [4.647, 9.438, 7.566], [2.778, 10.166, 9.643], [0.233, 6.815, 6.312], [1.908, 10.267, 8.284], [6.268, 4.406, 8.77], [8.918, 1.454, 8.084], [4.84, 5.424, 6.163], [1.595, 10.666, 16.551], [10.433, 8.205, 8.562], [3.991, 7.798, 12.811], [6.824, 4.015, 10.216], [7.622, 9.087, 7.841], [7.201, 7.796, 12.009], [4.16, 0.255, 6.713], [5.475, 5.844, 8.738], [1.636, 3.67, 13.632], [4.175, 7.852, 7.319], [10.364, 5.351, 6.951], [8.543, 8.26, 6.788], [1.026, 4.237, 7.094], [3.702, 4.515, 15.517], [1.705, 10.181, 18.101], [4.233, 2.712, 5.569], [7.896, 2.628, 11.959], [5.255, 3.833, 6.184], [7.052, 2.789, 18.554], [5.726, 1.194, 24.264], [5.761, 2.784, 20.166], [5.729, 4.693, 24.274], [0.474, 1.192, 24.265], [7.07, 1.212, 20.629], [1.77, 9.934, 23.896], [-0.248, 7.097, 18.298], [3.276, 4.656, 18.842], [8.496, 2.941, 22.505], [4.499, 1.22, 20.586], [2.072, 4.623, 20.431], [4.885, 4.666, 20.599], [8.167, 8.193, 24.317], [5.774, 6.44, 22.312], [6.738, 2.917, 16.557], [2.039, 6.244, 18.516], [5.771, 9.943, 22.307], [0.777, 6.536, 20.181], [-0.661, 1.247, 20.722], [1.862, 1.092, 20.276], [4.655, 8.205, 20.636], [5.775, 2.95, 22.31], [7.03, 10.458, 18.463], [0.298, 2.988, 17.006], [0.522, 6.438, 22.312], [1.773, 2.937, 23.898], [5.726, 8.195, 24.266], [5.81, 9.979, 20.178], [8.761, 2.728, 16.374], [7.022, 9.94, 23.891], [3.242, 9.936, 22.505], [9.608, 1.191, 22.791], [7.023, 2.939, 23.895], [3.003, 1.022, 16.43], [7.023, 6.44, 23.898], [1.771, 6.435, 23.9], [9.608, 8.19, 22.792], [2.916, 8.187, 24.322], [3.185, 1.168, 18.779], [2.921, 4.686, 24.324], [6.009, 1.082, 16.071], [4.357, 8.188, 22.795], [-0.734, 8.044, 20.643], [3.245, 6.438, 22.512], [8.484, 1.215, 19.197], [0.474, 8.187, 24.268], [9.611, 4.691, 22.795], [4.63, 3.173, 15.58], [0.711, 9.866, 20.14], [8.167, 1.188, 24.316], [8.494, 9.942, 22.499], [2.563, 4.61, 16.684], [2.915, 1.182, 24.318], [0.525, 2.947, 22.311], [1.816, 2.948, 18.443], [-0.497, 4.72, 20.646], [1.768, 8.254, 20.346], [0.979, 6.397, 16.826], [4.362, 4.69, 22.799], [2.432, 2.207, 13.578], [0.638, 3.055, 20.262], [4.792, 9.719, 15.015], [3.247, 2.94, 22.511], [0.521, 9.938, 22.308], [8.17, 4.689, 24.318], [4.356, 1.188, 22.792], [7.068, 8.405, 20.189], [5.803, 6.64, 20.188], [0.478, 4.69, 24.273], [-0.277, 4.922, 16.521], [8.495, 6.44, 22.508], [8.876, 5.602, 13.613], [8.184, 7.429, 13.723], [3.068, 10.243, 12.962], [4.314, 1.139, 14.693], [4.899, 5.912, 18.441], [5.905, 9.749, 16.95], [-0.103, 7.442, 15.3], [8.907, 4.262, 14.997], [6.353, 6.498, 17.024], [7.37, 6.353, 18.859], [4.565, 10.214, 18.492], [0.371, 1.169, 16.361], [2.807, 4.644, 14.148], [7.273, 4.888, 16.214], [9.238, 7.275, 10.631], [7.506, 8.295, 17.112], [4.92, 8.018, 16.841], [2.386, 7.32, 15.4], [4.708, 5.763, 15.588], [9.548, 9.95, 18.863], [4.499, 7.682, 14.794], [-0.676, 2.708, 18.702], [1.768, 0.998, 12.178], [8.59, 8.12, 18.881]]}, "run_times": ["melt and quench of 2 cells with the learned potential PET-MAD, 64 runs (168 atoms): 2,034 to 7,077 s each on 4 vCPUs (AMD EPYC, Intel Xeon).", "r²SCAN relaxation, 127 runs (168 atoms): 129 to 1,223 s each on 16 vCPUs (AMD EPYC, Intel Xeon).", "HSE06 single point, 4 runs (168 atoms): 592 to 696 s each on 16 vCPUs (AMD EPYC, Intel Xeon)."]}